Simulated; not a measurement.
{"formula": "La2NiIr4Ga3", "space_group": "P-4m2", "property": "magnetic ground state among collinear orders", "method": {"name": "r²SCAN", "program": "dft", "known_error": "On metals of V to Ni other than oxides and halides in our tests, it told rightly whether a magnet has a net moment or is an antiferromagnet in 82 of 96, made strong magnets' net moments 14% too large on average, and gave moments to 13 of 22 that have no magnetic order. Its competing phases and elements may have used any of our builds. Put on one zero, their energies agreed within 0.13 meV per atom in nine of ten, but about one magnetic run in fifty ended in another state."}, "notes": ["The moments are spins alone, and a site's is that within a sphere whose radius is about 0.4 of its atom's shortest bond.", "A label such as Ir3 counts that element's sites, in the structure's order.", "The values with spin–orbit coupling rest on a further run, with no atom moved and the spins started along c. All the others leave it out.", "Moments that are too large can reverse the polarisation's sign, as they do in iron.", "In our tests r²SCAN made most magnetic metals' net moments too large, a few by over half. A weak moment can be several times too large, and even a large one may not be real."], "caution": "Some of these results are doubtful; see the notes after them.", "values": {"magnetic_order": "ferromagnetic", "kind_of_order_is_decided_in_this_method": false, "net_moment_μB_per_formula_unit": 1.02, "magnetisation_T": 0.064, "site_moments_μB": {"Ni": 0.74, "Ir3": 0.16}, "spin_polarisation_at_fermi_level_percent": -25, "with_spin_orbit": {"sizes_of_spin_moments_μB": {"Ni": 0.74, "Ir": {"from": 0.0, "to": 0.16}}, "net_spin_moment_μB_per_formula_unit": 1.03}, "without_it_on_the_same_k_points": {"sizes_of_spin_moments_μB": {"Ni": 0.75, "Ir": {"from": 0.0, "to": 0.17}}, "net_spin_moment_μB_per_formula_unit": 1.06}, "list_of_orders": [{"order": "parallel spins", "energy_meV_per_magnetic_atom": 0}, {"order": "spins opposed in none of the Ni–Ni pairs at 4.24 Å and all at 10.25 Å", "energy_meV_per_magnetic_atom": 0.9}, {"order": "spins opposed in 1/4 of the Ni–Ni pairs at 4.24 Å and none at 10.25 Å", "energy_meV_per_magnetic_atom": 35}, {"order": "spins opposed in half of the Ni–Ni pairs at 4.24 Å and all at 10.25 Å", "energy_meV_per_magnetic_atom": 41}]}, "structure": {"cell": {"a": 4.245, "c": 10.249}, "sites": [["La", "2g", 0, 0.5, 0.252], ["Ni", "1a", 0, 0, 0], ["Ir", "1c", 0.5, 0.5, 0.5], ["Ir", "1d", 0, 0, 0.5], ["Ir", "2g", 0, 0.5, 0.8701], ["Ga", "1b", 0.5, 0.5, 0], ["Ga", "2g", 0, 0.5, 0.6267]], "relaxed_in": "r²SCAN", "starting_structure": "a calculated one from the Alexandria database"}, "ground_state": {"method": "r²SCAN", "program": "dft", "energy_above_hull_meV_per_atom": 66}, "notes_on_the_results": {"notes": ["By their coarse meshes of k-points, the list's energies can be several meV off.", "The polarisation is averaged over about 0.1 eV, and is negative since it favours the minority spin.", "The magnetic order is undecided, since the lowest states are too close to rank with confidence. One of them has opposed spins and no net moment, and the values are for another.", "This is the lowest state found from eight collinear starts. The list's distances and energies, per Ni, are from rougher runs with fewer k-points, on the structure relaxed from parallel spins. With the full k-points, and relaxed only where that promised a gain, the best other state lies 0.4 meV per Ni higher. The list leaves out further states, from +42 up."]}}